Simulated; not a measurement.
{"series": "the Al vacancy in a stack of SiO₂ on the polar faces of Al₀.₂₅Ga₀.₇₅N, by its depth at interface 1, the metal face, (0001), of Al₀.₂₅Ga₀.₇₅N under SiO₂", "what_changes": "its depth, and with it the local bonds and strain, and the potential of any built-in field, which in a glass is an accident of this small cell", "about": "These values are gathered from the members' own records, and the series may have further members that aren't given here. A pair of members is compared in the methods that have both. The methods disagree on it if two put it in opposite orders, each by more than any stated margin, and it's otherwise too close to tell if one is within that margin. Signs are counted likewise. A percentage is null where the mean size is within the margin. Agreement between methods doesn't show that they're right.", "quantities": [{"quantity": "the level +4/+3, in eV over the valence edge of Al₀.₂₅Ga₀.₇₅N", "methods_and_checks": ["Plane-wave PAW DFT, with waves that fade out about a cutoff of 510 eV and end at 561, the one k-point (¼, ¼, ¼) and 0.01 eV of Gaussian smearing. The meta-GGA r²SCAN and the screened hybrid HSE06 each relaxed all the atoms, at a fixed lattice. Each cell is a periodic stack of 200 to 350 atoms or so, and a charge's images are corrected for in a model of layered dielectrics. Each charge has the lowest form that a search found near that site with the charge kept at the defect. Where a level lies outside the stack's gap, one of its charges is only metastable, and may lie several eV over a form that gives its carrier to the bands. A layer's band edges are calculated apart, in the same functional on a k-mesh, and lined up by the potential at its inner atoms. They are the bulk material's, and lack a thin layer's confinement, though a monolayer's are those of the lone sheet. A crystal's have r²SCAN's shift from spin–orbit coupling, which nothing else has, and a glass's lie in the tails of its bands. Against 10 measured levels of dangling bonds at Si and SiC under SiO₂, HSE06 was 0.58 eV off on average (28% of the gap). That failed our check, as it did no better between like cases than predicting no change. On Si its +1/0 levels were on average 0.31 eV too low (28%), and its 0/−1 levels 0.13 eV too high (12%). On SiC those of a C adatom over a second-layer C, which may not be the measured centre, were 2.01 eV too high (62%). On the hollow site, which was tried afterwards, its +1/0 level was 0.43 eV too low (13%), and its 0/−1 level 0.92 eV too high (28%). Against 46 measured levels of main-group defects in bulk crystals, placed in the middle of such stacks' channels, HSE06 gave a value for 43, and was 0.13 eV off on average (7% of the gap). That missed our marks, but beat predicting no change between like cases. Against 24 measured levels of transition metals placed likewise, HSE06 was 0.18 eV off on average (13% of the gap). That passed our check. Against 9 measured levels in insulators, which are less surely assigned, HSE06 gave a value for 7, and was 0.54 eV off on average (8% of the insulator's calculated gap), mostly too low. That missed our marks, but beat predicting no change between like cases. Against 36 measured valence offsets at insulators, HSE06 was 0.73 eV off on average (36% of their size), mostly too low. That missed our marks, but beat predicting no change between like cases. HSE06's isotropic hyperfine couplings were a median of 22% from 9 measured ones. That missed our marks, but beat predicting no change between like cases."], "members": [{"member": "5.8 Å into the Al₀.₂₅Ga₀.₇₅N from interface 1, the metal face, (0001), of Al₀.₂₅Ga₀.₇₅N under SiO₂ (at Al79, which was bonded to four N)", "note": "In HSE06's charge +4, +3 and +2 a neighbouring N has moved into the vacant site and left its own, which makes another defect. So a level between such a charge and another joins two different defects. A cell of twice the area moves HSE06's energy of charge +4 by -0.26 eV, so the values aren't converged to better than that.", "HSE06": -0.01, "HISS": 0.42, "TASK": -0.54, "r²SCAN": -0.52}, {"member": "3.1 Å into the Al₀.₂₅Ga₀.₇₅N from interface 1, the metal face, (0001), of Al₀.₂₅Ga₀.₇₅N under SiO₂ (at Al116, which was bonded to four N)", "note": "In HSE06's charge +4, +3 and +2 a neighbouring N has moved into the vacant site and left its own, which makes another defect. So a level between such a charge and another joins two different defects. In HSE06 these atoms have left their sites in the clean stack, by up to 2.4 Å: in charge −3, Al84. The energies and levels of such a charge include that rearrangement.", "HSE06": -0.05, "HISS": 0.46, "TASK": -1.09, "r²SCAN": -0.67}, {"member": "0.6 Å into the Al₀.₂₅Ga₀.₇₅N from interface 1, the metal face, (0001), of Al₀.₂₅Ga₀.₇₅N under SiO₂ (at Al144, which was bonded to three N and one O)", "note": "In HSE06's charge +4 and +3 a neighbouring N has moved into the vacant site and left its own, which makes another defect. So a level between such a charge and another joins two different defects. In HSE06 these atoms have left their sites in the clean stack, by up to 2.8 Å: in charge +2, N126. The energies and levels of such a charge include that rearrangement. In HSE06's charge +4, +3, +2 and +1 the stack has rebonded well beyond the defect, and an atom over 5 Å away has moved by over 1 Å. Its energy and levels include that rearrangement. A cell of twice the area moves HSE06's energy of charge +3 by +0.16 eV, so the values aren't converged to better than that.", "HSE06": -0.05, "HISS": 0.43, "TASK": -0.64}], "agreement": {"margin": 0.05, "HISS against HSE06": {"on_each_member's_sign": {"agree": 0, "disagree": 0, "too_close_to_tell": 3}, "on_each_pair's_order": {"agree": 0, "disagree": 0, "too_close_to_tell": 3}, "mean_difference": 0.473, "mean_absolute_difference_as_percent_of_the_mean_size": null, "mean_absolute_difference_in_changes_between_members_as_percent_of_their_mean_size": null}, "TASK against HSE06": {"on_each_member's_sign": {"agree": 0, "disagree": 0, "too_close_to_tell": 3}, "on_each_pair's_order": {"agree": 0, "disagree": 0, "too_close_to_tell": 3}, "mean_difference": -0.72, "mean_absolute_difference_as_percent_of_the_mean_size": null, "mean_absolute_difference_in_changes_between_members_as_percent_of_their_mean_size": null}, "r²SCAN against HSE06": {"on_each_member's_sign": {"agree": 0, "disagree": 0, "too_close_to_tell": 2}, "on_each_pair's_order": {"agree": 0, "disagree": 0, "too_close_to_tell": 1}, "mean_difference": -0.565, "mean_absolute_difference_as_percent_of_the_mean_size": null, "mean_absolute_difference_in_changes_between_members_as_percent_of_their_mean_size": null}}}, {"quantity": "the level +3/+2, in eV over the valence edge of Al₀.₂₅Ga₀.₇₅N", "methods_and_checks": ["Plane-wave PAW DFT, with waves that fade out about a cutoff of 510 eV and end at 561, the one k-point (¼, ¼, ¼) and 0.01 eV of Gaussian smearing. The meta-GGA r²SCAN and the screened hybrid HSE06 each relaxed all the atoms, at a fixed lattice. Each cell is a periodic stack of 200 to 350 atoms or so, and a charge's images are corrected for in a model of layered dielectrics. Each charge has the lowest form that a search found near that site with the charge kept at the defect. Where a level lies outside the stack's gap, one of its charges is only metastable, and may lie several eV over a form that gives its carrier to the bands. A layer's band edges are calculated apart, in the same functional on a k-mesh, and lined up by the potential at its inner atoms. They are the bulk material's, and lack a thin layer's confinement, though a monolayer's are those of the lone sheet. A crystal's have r²SCAN's shift from spin–orbit coupling, which nothing else has, and a glass's lie in the tails of its bands. Against 10 measured levels of dangling bonds at Si and SiC under SiO₂, HSE06 was 0.58 eV off on average (28% of the gap). That failed our check, as it did no better between like cases than predicting no change. On Si its +1/0 levels were on average 0.31 eV too low (28%), and its 0/−1 levels 0.13 eV too high (12%). On SiC those of a C adatom over a second-layer C, which may not be the measured centre, were 2.01 eV too high (62%). On the hollow site, which was tried afterwards, its +1/0 level was 0.43 eV too low (13%), and its 0/−1 level 0.92 eV too high (28%). Against 46 measured levels of main-group defects in bulk crystals, placed in the middle of such stacks' channels, HSE06 gave a value for 43, and was 0.13 eV off on average (7% of the gap). That missed our marks, but beat predicting no change between like cases. Against 24 measured levels of transition metals placed likewise, HSE06 was 0.18 eV off on average (13% of the gap). That passed our check. Against 9 measured levels in insulators, which are less surely assigned, HSE06 gave a value for 7, and was 0.54 eV off on average (8% of the insulator's calculated gap), mostly too low. That missed our marks, but beat predicting no change between like cases. Against 36 measured valence offsets at insulators, HSE06 was 0.73 eV off on average (36% of their size), mostly too low. That missed our marks, but beat predicting no change between like cases. HSE06's isotropic hyperfine couplings were a median of 22% from 9 measured ones. That missed our marks, but beat predicting no change between like cases."], "members": [{"member": "5.8 Å into the Al₀.₂₅Ga₀.₇₅N from interface 1, the metal face, (0001), of Al₀.₂₅Ga₀.₇₅N under SiO₂ (at Al79, which was bonded to four N)", "note": "In HSE06's charge +4, +3 and +2 a neighbouring N has moved into the vacant site and left its own, which makes another defect. So a level between such a charge and another joins two different defects. A cell of twice the area moves HSE06's energy of charge +4 by -0.26 eV, so the values aren't converged to better than that.", "HSE06": 1.04, "HISS": 1.37, "TASK": 0.52, "r²SCAN": 0.45}, {"member": "3.1 Å into the Al₀.₂₅Ga₀.₇₅N from interface 1, the metal face, (0001), of Al₀.₂₅Ga₀.₇₅N under SiO₂ (at Al116, which was bonded to four N)", "note": "In HSE06 these two charges are never the lowest together. In HSE06's charge +4, +3 and +2 a neighbouring N has moved into the vacant site and left its own, which makes another defect. So a level between such a charge and another joins two different defects. In HSE06 these atoms have left their sites in the clean stack, by up to 2.4 Å: in charge −3, Al84. The energies and levels of such a charge include that rearrangement.", "HSE06": 1.04, "HISS": 1.39, "TASK": 0.64, "r²SCAN": 0.43}, {"member": "0.6 Å into the Al₀.₂₅Ga₀.₇₅N from interface 1, the metal face, (0001), of Al₀.₂₅Ga₀.₇₅N under SiO₂ (at Al144, which was bonded to three N and one O)", "note": "In HSE06's charge +4 and +3 a neighbouring N has moved into the vacant site and left its own, which makes another defect. So a level between such a charge and another joins two different defects. In HSE06 these atoms have left their sites in the clean stack, by up to 2.8 Å: in charge +2, N126. The energies and levels of such a charge include that rearrangement. In HSE06's charge +4, +3, +2 and +1 the stack has rebonded well beyond the defect, and an atom over 5 Å away has moved by over 1 Å. Its energy and levels include that rearrangement. A cell of twice the area moves HSE06's energy of charge +3 by +0.16 eV, so the values aren't converged to better than that.", "HSE06": 1.16, "HISS": 1.51, "TASK": 0.83, "r²SCAN": 0.51}], "agreement": {"margin": 0.05, "HISS against HSE06": {"on_each_member's_sign": {"agree": 3, "disagree": 0}, "on_each_pair's_order": {"agree": 2, "disagree": 0, "too_close_to_tell": 1}, "mean_difference": 0.343, "mean_absolute_difference_as_percent_of_the_mean_size": 31.8, "mean_absolute_difference_in_changes_between_members_as_percent_of_their_mean_size": 16.7}, "TASK against HSE06": {"on_each_member's_sign": {"agree": 3, "disagree": 0}, "on_each_pair's_order": {"agree": 2, "disagree": 0, "too_close_to_tell": 1}, "mean_difference": -0.417, "mean_absolute_difference_as_percent_of_the_mean_size": 38.6, "mean_absolute_difference_in_changes_between_members_as_percent_of_their_mean_size": 158.3}, "r²SCAN against HSE06": {"on_each_member's_sign": {"agree": 3, "disagree": 0}, "on_each_pair's_order": {"agree": 2, "disagree": 0, "too_close_to_tell": 1}, "mean_difference": -0.617, "mean_absolute_difference_as_percent_of_the_mean_size": 57.1, "mean_absolute_difference_in_changes_between_members_as_percent_of_their_mean_size": 50.0}}}, {"quantity": "the level +3/0, in eV over the valence edge of Al₀.₂₅Ga₀.₇₅N", "methods_and_checks": ["Plane-wave PAW DFT, with waves that fade out about a cutoff of 510 eV and end at 561, the one k-point (¼, ¼, ¼) and 0.01 eV of Gaussian smearing. The meta-GGA r²SCAN and the screened hybrid HSE06 each relaxed all the atoms, at a fixed lattice. Each cell is a periodic stack of 200 to 350 atoms or so, and a charge's images are corrected for in a model of layered dielectrics. Each charge has the lowest form that a search found near that site with the charge kept at the defect. Where a level lies outside the stack's gap, one of its charges is only metastable, and may lie several eV over a form that gives its carrier to the bands. A layer's band edges are calculated apart, in the same functional on a k-mesh, and lined up by the potential at its inner atoms. They are the bulk material's, and lack a thin layer's confinement, though a monolayer's are those of the lone sheet. A crystal's have r²SCAN's shift from spin–orbit coupling, which nothing else has, and a glass's lie in the tails of its bands. Against 10 measured levels of dangling bonds at Si and SiC under SiO₂, HSE06 was 0.58 eV off on average (28% of the gap). That failed our check, as it did no better between like cases than predicting no change. On Si its +1/0 levels were on average 0.31 eV too low (28%), and its 0/−1 levels 0.13 eV too high (12%). On SiC those of a C adatom over a second-layer C, which may not be the measured centre, were 2.01 eV too high (62%). On the hollow site, which was tried afterwards, its +1/0 level was 0.43 eV too low (13%), and its 0/−1 level 0.92 eV too high (28%). Against 46 measured levels of main-group defects in bulk crystals, placed in the middle of such stacks' channels, HSE06 gave a value for 43, and was 0.13 eV off on average (7% of the gap). That missed our marks, but beat predicting no change between like cases. Against 24 measured levels of transition metals placed likewise, HSE06 was 0.18 eV off on average (13% of the gap). That passed our check. Against 9 measured levels in insulators, which are less surely assigned, HSE06 gave a value for 7, and was 0.54 eV off on average (8% of the insulator's calculated gap), mostly too low. That missed our marks, but beat predicting no change between like cases. Against 36 measured valence offsets at insulators, HSE06 was 0.73 eV off on average (36% of their size), mostly too low. That missed our marks, but beat predicting no change between like cases. HSE06's isotropic hyperfine couplings were a median of 22% from 9 measured ones. That missed our marks, but beat predicting no change between like cases."], "members": [{"member": "5.8 Å into the Al₀.₂₅Ga₀.₇₅N from interface 1, the metal face, (0001), of Al₀.₂₅Ga₀.₇₅N under SiO₂ (at Al79, which was bonded to four N)", "note": "In HSE06's charge +4, +3 and +2 a neighbouring N has moved into the vacant site and left its own, which makes another defect. So a level between such a charge and another joins two different defects. A cell of twice the area moves HSE06's energy of charge +4 by -0.26 eV, so the values aren't converged to better than that.", "HSE06": 1.06, "HISS": 1.3, "TASK": 0.32, "r²SCAN": 0.31}, {"member": "3.1 Å into the Al₀.₂₅Ga₀.₇₅N from interface 1, the metal face, (0001), of Al₀.₂₅Ga₀.₇₅N under SiO₂ (at Al116, which was bonded to four N)", "note": "In HSE06's charge +4, +3 and +2 a neighbouring N has moved into the vacant site and left its own, which makes another defect. So a level between such a charge and another joins two different defects. In HSE06 these atoms have left their sites in the clean stack, by up to 2.4 Å: in charge −3, Al84. The energies and levels of such a charge include that rearrangement.", "HSE06": 0.79, "HISS": 0.95, "TASK": 0.29, "r²SCAN": 0.14}], "agreement": {"margin": 0.05, "HISS against HSE06": {"on_each_member's_sign": {"agree": 2, "disagree": 0}, "on_each_pair's_order": {"agree": 1, "disagree": 0}, "mean_difference": 0.2, "mean_absolute_difference_as_percent_of_the_mean_size": 21.6, "mean_absolute_difference_in_changes_between_members_as_percent_of_their_mean_size": 29.6}, "TASK against HSE06": {"on_each_member's_sign": {"agree": 2, "disagree": 0}, "on_each_pair's_order": {"agree": 0, "disagree": 0, "too_close_to_tell": 1}, "mean_difference": -0.62, "mean_absolute_difference_as_percent_of_the_mean_size": 67.0, "mean_absolute_difference_in_changes_between_members_as_percent_of_their_mean_size": 88.9}, "r²SCAN against HSE06": {"on_each_member's_sign": {"agree": 2, "disagree": 0}, "on_each_pair's_order": {"agree": 1, "disagree": 0}, "mean_difference": -0.7, "mean_absolute_difference_as_percent_of_the_mean_size": 75.7, "mean_absolute_difference_in_changes_between_members_as_percent_of_their_mean_size": 37.0}}}, {"quantity": "the level +2/+1, in eV over the valence edge of Al₀.₂₅Ga₀.₇₅N", "methods_and_checks": ["Plane-wave PAW DFT, with waves that fade out about a cutoff of 510 eV and end at 561, the one k-point (¼, ¼, ¼) and 0.01 eV of Gaussian smearing. The meta-GGA r²SCAN and the screened hybrid HSE06 each relaxed all the atoms, at a fixed lattice. Each cell is a periodic stack of 200 to 350 atoms or so, and a charge's images are corrected for in a model of layered dielectrics. Each charge has the lowest form that a search found near that site with the charge kept at the defect. Where a level lies outside the stack's gap, one of its charges is only metastable, and may lie several eV over a form that gives its carrier to the bands. A layer's band edges are calculated apart, in the same functional on a k-mesh, and lined up by the potential at its inner atoms. They are the bulk material's, and lack a thin layer's confinement, though a monolayer's are those of the lone sheet. A crystal's have r²SCAN's shift from spin–orbit coupling, which nothing else has, and a glass's lie in the tails of its bands. Against 10 measured levels of dangling bonds at Si and SiC under SiO₂, HSE06 was 0.58 eV off on average (28% of the gap). That failed our check, as it did no better between like cases than predicting no change. On Si its +1/0 levels were on average 0.31 eV too low (28%), and its 0/−1 levels 0.13 eV too high (12%). On SiC those of a C adatom over a second-layer C, which may not be the measured centre, were 2.01 eV too high (62%). On the hollow site, which was tried afterwards, its +1/0 level was 0.43 eV too low (13%), and its 0/−1 level 0.92 eV too high (28%). Against 46 measured levels of main-group defects in bulk crystals, placed in the middle of such stacks' channels, HSE06 gave a value for 43, and was 0.13 eV off on average (7% of the gap). That missed our marks, but beat predicting no change between like cases. Against 24 measured levels of transition metals placed likewise, HSE06 was 0.18 eV off on average (13% of the gap). That passed our check. Against 9 measured levels in insulators, which are less surely assigned, HSE06 gave a value for 7, and was 0.54 eV off on average (8% of the insulator's calculated gap), mostly too low. That missed our marks, but beat predicting no change between like cases. Against 36 measured valence offsets at insulators, HSE06 was 0.73 eV off on average (36% of their size), mostly too low. That missed our marks, but beat predicting no change between like cases. HSE06's isotropic hyperfine couplings were a median of 22% from 9 measured ones. That missed our marks, but beat predicting no change between like cases."], "members": [{"member": "5.8 Å into the Al₀.₂₅Ga₀.₇₅N from interface 1, the metal face, (0001), of Al₀.₂₅Ga₀.₇₅N under SiO₂ (at Al79, which was bonded to four N)", "note": "In HSE06 these two charges are never the lowest together. In HSE06's charge +4, +3 and +2 a neighbouring N has moved into the vacant site and left its own, which makes another defect. So a level between such a charge and another joins two different defects. A cell of twice the area moves HSE06's energy of charge +4 by -0.26 eV, so the values aren't converged to better than that.", "HSE06": 1.28, "HISS": 1.11, "TASK": 0.21, "r²SCAN": 0.27}, {"member": "3.1 Å into the Al₀.₂₅Ga₀.₇₅N from interface 1, the metal face, (0001), of Al₀.₂₅Ga₀.₇₅N under SiO₂ (at Al116, which was bonded to four N)", "note": "In HSE06 these two charges are never the lowest together. In HSE06's charge +4, +3 and +2 a neighbouring N has moved into the vacant site and left its own, which makes another defect. So a level between such a charge and another joins two different defects. In HSE06 these atoms have left their sites in the clean stack, by up to 2.4 Å: in charge −3, Al84. The energies and levels of such a charge include that rearrangement.", "HSE06": 0.56, "HISS": 0.21, "TASK": 0.07, "r²SCAN": -0.17}, {"member": "0.6 Å into the Al₀.₂₅Ga₀.₇₅N from interface 1, the metal face, (0001), of Al₀.₂₅Ga₀.₇₅N under SiO₂ (at Al144, which was bonded to three N and one O)", "note": "In HSE06 these two charges are never the lowest together. In HSE06's charge +4 and +3 a neighbouring N has moved into the vacant site and left its own, which makes another defect. So a level between such a charge and another joins two different defects. In HSE06 these atoms have left their sites in the clean stack, by up to 2.8 Å: in charge +2, N126. The energies and levels of such a charge include that rearrangement. In HSE06's charge +4, +3, +2 and +1 the stack has rebonded well beyond the defect, and an atom over 5 Å away has moved by over 1 Å. Its energy and levels include that rearrangement. A cell of twice the area moves HSE06's energy of charge +3 by +0.16 eV, so the values aren't converged to better than that.", "HSE06": 1.68, "HISS": 2.13, "TASK": 1.3, "r²SCAN": 1.14}], "agreement": {"margin": 0.05, "HISS against HSE06": {"on_each_member's_sign": {"agree": 3, "disagree": 0}, "on_each_pair's_order": {"agree": 3, "disagree": 0}, "mean_difference": -0.0233, "mean_absolute_difference_as_percent_of_the_mean_size": 27.6, "mean_absolute_difference_in_changes_between_members_as_percent_of_their_mean_size": 71.4}, "TASK against HSE06": {"on_each_member's_sign": {"agree": 3, "disagree": 0}, "on_each_pair's_order": {"agree": 3, "disagree": 0}, "mean_difference": -0.647, "mean_absolute_difference_as_percent_of_the_mean_size": 55.1, "mean_absolute_difference_in_changes_between_members_as_percent_of_their_mean_size": 61.6}, "r²SCAN against HSE06": {"on_each_member's_sign": {"agree": 2, "disagree": 1}, "on_each_pair's_order": {"agree": 3, "disagree": 0}, "mean_difference": -0.76, "mean_absolute_difference_as_percent_of_the_mean_size": 64.8, "mean_absolute_difference_in_changes_between_members_as_percent_of_their_mean_size": 42.0}}}, {"quantity": "the level +1/0, in eV over the valence edge of Al₀.₂₅Ga₀.₇₅N", "methods_and_checks": ["Plane-wave PAW DFT, with waves that fade out about a cutoff of 510 eV and end at 561, the one k-point (¼, ¼, ¼) and 0.01 eV of Gaussian smearing. The meta-GGA r²SCAN and the screened hybrid HSE06 each relaxed all the atoms, at a fixed lattice. Each cell is a periodic stack of 200 to 350 atoms or so, and a charge's images are corrected for in a model of layered dielectrics. Each charge has the lowest form that a search found near that site with the charge kept at the defect. Where a level lies outside the stack's gap, one of its charges is only metastable, and may lie several eV over a form that gives its carrier to the bands. A layer's band edges are calculated apart, in the same functional on a k-mesh, and lined up by the potential at its inner atoms. They are the bulk material's, and lack a thin layer's confinement, though a monolayer's are those of the lone sheet. A crystal's have r²SCAN's shift from spin–orbit coupling, which nothing else has, and a glass's lie in the tails of its bands. Against 10 measured levels of dangling bonds at Si and SiC under SiO₂, HSE06 was 0.58 eV off on average (28% of the gap). That failed our check, as it did no better between like cases than predicting no change. On Si its +1/0 levels were on average 0.31 eV too low (28%), and its 0/−1 levels 0.13 eV too high (12%). On SiC those of a C adatom over a second-layer C, which may not be the measured centre, were 2.01 eV too high (62%). On the hollow site, which was tried afterwards, its +1/0 level was 0.43 eV too low (13%), and its 0/−1 level 0.92 eV too high (28%). Against 46 measured levels of main-group defects in bulk crystals, placed in the middle of such stacks' channels, HSE06 gave a value for 43, and was 0.13 eV off on average (7% of the gap). That missed our marks, but beat predicting no change between like cases. Against 24 measured levels of transition metals placed likewise, HSE06 was 0.18 eV off on average (13% of the gap). That passed our check. Against 9 measured levels in insulators, which are less surely assigned, HSE06 gave a value for 7, and was 0.54 eV off on average (8% of the insulator's calculated gap), mostly too low. That missed our marks, but beat predicting no change between like cases. Against 36 measured valence offsets at insulators, HSE06 was 0.73 eV off on average (36% of their size), mostly too low. That missed our marks, but beat predicting no change between like cases. HSE06's isotropic hyperfine couplings were a median of 22% from 9 measured ones. That missed our marks, but beat predicting no change between like cases."], "members": [{"member": "5.8 Å into the Al₀.₂₅Ga₀.₇₅N from interface 1, the metal face, (0001), of Al₀.₂₅Ga₀.₇₅N under SiO₂ (at Al79, which was bonded to four N)", "note": "In HSE06 these two charges are never the lowest together. In HSE06's charge +4, +3 and +2 a neighbouring N has moved into the vacant site and left its own, which makes another defect. So a level between such a charge and another joins two different defects. A cell of twice the area moves HSE06's energy of charge +4 by -0.26 eV, so the values aren't converged to better than that.", "HSE06": 0.85, "HISS": 1.41, "TASK": 0.23, "r²SCAN": 0.21}, {"member": "3.1 Å into the Al₀.₂₅Ga₀.₇₅N from interface 1, the metal face, (0001), of Al₀.₂₅Ga₀.₇₅N under SiO₂ (at Al116, which was bonded to four N)", "note": "In HSE06 these two charges are never the lowest together. In HSE06's charge +4, +3 and +2 a neighbouring N has moved into the vacant site and left its own, which makes another defect. So a level between such a charge and another joins two different defects. In HSE06 these atoms have left their sites in the clean stack, by up to 2.4 Å: in charge −3, Al84. The energies and levels of such a charge include that rearrangement.", "HSE06": 0.75, "HISS": 1.25, "TASK": 0.16, "r²SCAN": 0.16}, {"member": "0.6 Å into the Al₀.₂₅Ga₀.₇₅N from interface 1, the metal face, (0001), of Al₀.₂₅Ga₀.₇₅N under SiO₂ (at Al144, which was bonded to three N and one O)", "note": "In HSE06 these two charges are never the lowest together. In HSE06's charge +4 and +3 a neighbouring N has moved into the vacant site and left its own, which makes another defect. So a level between such a charge and another joins two different defects. In HSE06 these atoms have left their sites in the clean stack, by up to 2.8 Å: in charge +2, N126. The energies and levels of such a charge include that rearrangement. In HSE06's charge +4, +3, +2 and +1 the stack has rebonded well beyond the defect, and an atom over 5 Å away has moved by over 1 Å. Its energy and levels include that rearrangement. A cell of twice the area moves HSE06's energy of charge +3 by +0.16 eV, so the values aren't converged to better than that.", "HSE06": 2.09, "HISS": 2.0, "TASK": 1.36, "r²SCAN": 1.19}], "agreement": {"margin": 0.05, "HISS against HSE06": {"on_each_member's_sign": {"agree": 3, "disagree": 0}, "on_each_pair's_order": {"agree": 3, "disagree": 0}, "mean_difference": 0.323, "mean_absolute_difference_as_percent_of_the_mean_size": 31.2, "mean_absolute_difference_in_changes_between_members_as_percent_of_their_mean_size": 48.5}, "TASK against HSE06": {"on_each_member's_sign": {"agree": 3, "disagree": 0}, "on_each_pair's_order": {"agree": 3, "disagree": 0}, "mean_difference": -0.647, "mean_absolute_difference_as_percent_of_the_mean_size": 52.6, "mean_absolute_difference_in_changes_between_members_as_percent_of_their_mean_size": 10.4}, "r²SCAN against HSE06": {"on_each_member's_sign": {"agree": 3, "disagree": 0}, "on_each_pair's_order": {"agree": 2, "disagree": 0, "too_close_to_tell": 1}, "mean_difference": -0.71, "mean_absolute_difference_as_percent_of_the_mean_size": 57.7, "mean_absolute_difference_in_changes_between_members_as_percent_of_their_mean_size": 23.1}}}, {"quantity": "the level 0/−1, in eV over the valence edge of Al₀.₂₅Ga₀.₇₅N", "methods_and_checks": ["Plane-wave PAW DFT, with waves that fade out about a cutoff of 510 eV and end at 561, the one k-point (¼, ¼, ¼) and 0.01 eV of Gaussian smearing. The meta-GGA r²SCAN and the screened hybrid HSE06 each relaxed all the atoms, at a fixed lattice. Each cell is a periodic stack of 200 to 350 atoms or so, and a charge's images are corrected for in a model of layered dielectrics. Each charge has the lowest form that a search found near that site with the charge kept at the defect. Where a level lies outside the stack's gap, one of its charges is only metastable, and may lie several eV over a form that gives its carrier to the bands. A layer's band edges are calculated apart, in the same functional on a k-mesh, and lined up by the potential at its inner atoms. They are the bulk material's, and lack a thin layer's confinement, though a monolayer's are those of the lone sheet. A crystal's have r²SCAN's shift from spin–orbit coupling, which nothing else has, and a glass's lie in the tails of its bands. Against 10 measured levels of dangling bonds at Si and SiC under SiO₂, HSE06 was 0.58 eV off on average (28% of the gap). That failed our check, as it did no better between like cases than predicting no change. On Si its +1/0 levels were on average 0.31 eV too low (28%), and its 0/−1 levels 0.13 eV too high (12%). On SiC those of a C adatom over a second-layer C, which may not be the measured centre, were 2.01 eV too high (62%). On the hollow site, which was tried afterwards, its +1/0 level was 0.43 eV too low (13%), and its 0/−1 level 0.92 eV too high (28%). Against 46 measured levels of main-group defects in bulk crystals, placed in the middle of such stacks' channels, HSE06 gave a value for 43, and was 0.13 eV off on average (7% of the gap). That missed our marks, but beat predicting no change between like cases. Against 24 measured levels of transition metals placed likewise, HSE06 was 0.18 eV off on average (13% of the gap). That passed our check. Against 9 measured levels in insulators, which are less surely assigned, HSE06 gave a value for 7, and was 0.54 eV off on average (8% of the insulator's calculated gap), mostly too low. That missed our marks, but beat predicting no change between like cases. Against 36 measured valence offsets at insulators, HSE06 was 0.73 eV off on average (36% of their size), mostly too low. That missed our marks, but beat predicting no change between like cases. HSE06's isotropic hyperfine couplings were a median of 22% from 9 measured ones. That missed our marks, but beat predicting no change between like cases."], "members": [{"member": "5.8 Å into the Al₀.₂₅Ga₀.₇₅N from interface 1, the metal face, (0001), of Al₀.₂₅Ga₀.₇₅N under SiO₂ (at Al79, which was bonded to four N)", "note": "In HSE06's charge +4, +3 and +2 a neighbouring N has moved into the vacant site and left its own, which makes another defect. So a level between such a charge and another joins two different defects. A cell of twice the area moves HSE06's energy of charge +4 by -0.26 eV, so the values aren't converged to better than that.", "HSE06": 1.58, "HISS": 1.96, "TASK": 1.12, "r²SCAN": 1.12}, {"member": "3.1 Å into the Al₀.₂₅Ga₀.₇₅N from interface 1, the metal face, (0001), of Al₀.₂₅Ga₀.₇₅N under SiO₂ (at Al116, which was bonded to four N)", "note": "In HSE06's charge +4, +3 and +2 a neighbouring N has moved into the vacant site and left its own, which makes another defect. So a level between such a charge and another joins two different defects. In HSE06 these atoms have left their sites in the clean stack, by up to 2.4 Å: in charge −3, Al84. The energies and levels of such a charge include that rearrangement.", "HSE06": 1.37, "HISS": 1.8, "TASK": 0.52, "r²SCAN": 0.89}, {"member": "0.6 Å into the Al₀.₂₅Ga₀.₇₅N from interface 1, the metal face, (0001), of Al₀.₂₅Ga₀.₇₅N under SiO₂ (at Al144, which was bonded to three N and one O)", "note": "In HSE06 these two charges are never the lowest together. In HSE06's charge +4 and +3 a neighbouring N has moved into the vacant site and left its own, which makes another defect. So a level between such a charge and another joins two different defects. In HSE06 these atoms have left their sites in the clean stack, by up to 2.8 Å: in charge +2, N126. The energies and levels of such a charge include that rearrangement. In HSE06's charge +4, +3, +2 and +1 the stack has rebonded well beyond the defect, and an atom over 5 Å away has moved by over 1 Å. Its energy and levels include that rearrangement. A cell of twice the area moves HSE06's energy of charge +3 by +0.16 eV, so the values aren't converged to better than that.", "HSE06": 1.27, "HISS": 1.83, "TASK": 0.59, "r²SCAN": 0.7}], "agreement": {"margin": 0.05, "HISS against HSE06": {"on_each_member's_sign": {"agree": 3, "disagree": 0}, "on_each_pair's_order": {"agree": 2, "disagree": 0, "too_close_to_tell": 1}, "mean_difference": 0.457, "mean_absolute_difference_as_percent_of_the_mean_size": 32.5, "mean_absolute_difference_in_changes_between_members_as_percent_of_their_mean_size": 58.1}, "TASK against HSE06": {"on_each_member's_sign": {"agree": 3, "disagree": 0}, "on_each_pair's_order": {"agree": 2, "disagree": 1}, "mean_difference": -0.663, "mean_absolute_difference_as_percent_of_the_mean_size": 47.2, "mean_absolute_difference_in_changes_between_members_as_percent_of_their_mean_size": 125.8}, "r²SCAN against HSE06": {"on_each_member's_sign": {"agree": 3, "disagree": 0}, "on_each_pair's_order": {"agree": 3, "disagree": 0}, "mean_difference": -0.503, "mean_absolute_difference_as_percent_of_the_mean_size": 35.8, "mean_absolute_difference_in_changes_between_members_as_percent_of_their_mean_size": 35.5}}}, {"quantity": "the level −1/−2, in eV over the valence edge of Al₀.₂₅Ga₀.₇₅N", "methods_and_checks": ["Plane-wave PAW DFT, with waves that fade out about a cutoff of 510 eV and end at 561, the one k-point (¼, ¼, ¼) and 0.01 eV of Gaussian smearing. The meta-GGA r²SCAN and the screened hybrid HSE06 each relaxed all the atoms, at a fixed lattice. Each cell is a periodic stack of 200 to 350 atoms or so, and a charge's images are corrected for in a model of layered dielectrics. Each charge has the lowest form that a search found near that site with the charge kept at the defect. Where a level lies outside the stack's gap, one of its charges is only metastable, and may lie several eV over a form that gives its carrier to the bands. A layer's band edges are calculated apart, in the same functional on a k-mesh, and lined up by the potential at its inner atoms. They are the bulk material's, and lack a thin layer's confinement, though a monolayer's are those of the lone sheet. A crystal's have r²SCAN's shift from spin–orbit coupling, which nothing else has, and a glass's lie in the tails of its bands. Against 10 measured levels of dangling bonds at Si and SiC under SiO₂, HSE06 was 0.58 eV off on average (28% of the gap). That failed our check, as it did no better between like cases than predicting no change. On Si its +1/0 levels were on average 0.31 eV too low (28%), and its 0/−1 levels 0.13 eV too high (12%). On SiC those of a C adatom over a second-layer C, which may not be the measured centre, were 2.01 eV too high (62%). On the hollow site, which was tried afterwards, its +1/0 level was 0.43 eV too low (13%), and its 0/−1 level 0.92 eV too high (28%). Against 46 measured levels of main-group defects in bulk crystals, placed in the middle of such stacks' channels, HSE06 gave a value for 43, and was 0.13 eV off on average (7% of the gap). That missed our marks, but beat predicting no change between like cases. Against 24 measured levels of transition metals placed likewise, HSE06 was 0.18 eV off on average (13% of the gap). That passed our check. Against 9 measured levels in insulators, which are less surely assigned, HSE06 gave a value for 7, and was 0.54 eV off on average (8% of the insulator's calculated gap), mostly too low. That missed our marks, but beat predicting no change between like cases. Against 36 measured valence offsets at insulators, HSE06 was 0.73 eV off on average (36% of their size), mostly too low. That missed our marks, but beat predicting no change between like cases. HSE06's isotropic hyperfine couplings were a median of 22% from 9 measured ones. That missed our marks, but beat predicting no change between like cases."], "members": [{"member": "5.8 Å into the Al₀.₂₅Ga₀.₇₅N from interface 1, the metal face, (0001), of Al₀.₂₅Ga₀.₇₅N under SiO₂ (at Al79, which was bonded to four N)", "note": "In HSE06's charge +4, +3 and +2 a neighbouring N has moved into the vacant site and left its own, which makes another defect. So a level between such a charge and another joins two different defects. A cell of twice the area moves HSE06's energy of charge +4 by -0.26 eV, so the values aren't converged to better than that.", "HSE06": 2.09, "HISS": 2.53, "TASK": 1.33, "r²SCAN": 1.63}, {"member": "3.1 Å into the Al₀.₂₅Ga₀.₇₅N from interface 1, the metal face, (0001), of Al₀.₂₅Ga₀.₇₅N under SiO₂ (at Al116, which was bonded to four N)", "note": "In HSE06's charge +4, +3 and +2 a neighbouring N has moved into the vacant site and left its own, which makes another defect. So a level between such a charge and another joins two different defects. In HSE06 these atoms have left their sites in the clean stack, by up to 2.4 Å: in charge −3, Al84. The energies and levels of such a charge include that rearrangement.", "HSE06": 2.03, "HISS": 2.55, "TASK": 1.42, "r²SCAN": 1.52}, {"member": "0.6 Å into the Al₀.₂₅Ga₀.₇₅N from interface 1, the metal face, (0001), of Al₀.₂₅Ga₀.₇₅N under SiO₂ (at Al144, which was bonded to three N and one O)", "note": "In HSE06's charge +4 and +3 a neighbouring N has moved into the vacant site and left its own, which makes another defect. So a level between such a charge and another joins two different defects. In HSE06 these atoms have left their sites in the clean stack, by up to 2.8 Å: in charge +2, N126. The energies and levels of such a charge include that rearrangement. In HSE06's charge +4, +3, +2 and +1 the stack has rebonded well beyond the defect, and an atom over 5 Å away has moved by over 1 Å. Its energy and levels include that rearrangement. A cell of twice the area moves HSE06's energy of charge +3 by +0.16 eV, so the values aren't converged to better than that.", "HSE06": 2.02, "HISS": 2.56, "TASK": 1.42, "r²SCAN": 1.52}], "agreement": {"margin": 0.05, "HISS against HSE06": {"on_each_member's_sign": {"agree": 3, "disagree": 0}, "on_each_pair's_order": {"agree": 0, "disagree": 0, "too_close_to_tell": 3}, "mean_difference": 0.5, "mean_absolute_difference_as_percent_of_the_mean_size": 24.4, "mean_absolute_difference_in_changes_between_members_as_percent_of_their_mean_size": null}, "TASK against HSE06": {"on_each_member's_sign": {"agree": 3, "disagree": 0}, "on_each_pair's_order": {"agree": 0, "disagree": 2, "too_close_to_tell": 1}, "mean_difference": -0.657, "mean_absolute_difference_as_percent_of_the_mean_size": 32.1, "mean_absolute_difference_in_changes_between_members_as_percent_of_their_mean_size": null}, "r²SCAN against HSE06": {"on_each_member's_sign": {"agree": 3, "disagree": 0}, "on_each_pair's_order": {"agree": 2, "disagree": 0, "too_close_to_tell": 1}, "mean_difference": -0.49, "mean_absolute_difference_as_percent_of_the_mean_size": 23.9, "mean_absolute_difference_in_changes_between_members_as_percent_of_their_mean_size": null}}}, {"quantity": "the level −2/−3, in eV over the valence edge of Al₀.₂₅Ga₀.₇₅N", "methods_and_checks": ["Plane-wave PAW DFT, with waves that fade out about a cutoff of 510 eV and end at 561, the one k-point (¼, ¼, ¼) and 0.01 eV of Gaussian smearing. The meta-GGA r²SCAN and the screened hybrid HSE06 each relaxed all the atoms, at a fixed lattice. Each cell is a periodic stack of 200 to 350 atoms or so, and a charge's images are corrected for in a model of layered dielectrics. Each charge has the lowest form that a search found near that site with the charge kept at the defect. Where a level lies outside the stack's gap, one of its charges is only metastable, and may lie several eV over a form that gives its carrier to the bands. A layer's band edges are calculated apart, in the same functional on a k-mesh, and lined up by the potential at its inner atoms. They are the bulk material's, and lack a thin layer's confinement, though a monolayer's are those of the lone sheet. A crystal's have r²SCAN's shift from spin–orbit coupling, which nothing else has, and a glass's lie in the tails of its bands. Against 10 measured levels of dangling bonds at Si and SiC under SiO₂, HSE06 was 0.58 eV off on average (28% of the gap). That failed our check, as it did no better between like cases than predicting no change. On Si its +1/0 levels were on average 0.31 eV too low (28%), and its 0/−1 levels 0.13 eV too high (12%). On SiC those of a C adatom over a second-layer C, which may not be the measured centre, were 2.01 eV too high (62%). On the hollow site, which was tried afterwards, its +1/0 level was 0.43 eV too low (13%), and its 0/−1 level 0.92 eV too high (28%). Against 46 measured levels of main-group defects in bulk crystals, placed in the middle of such stacks' channels, HSE06 gave a value for 43, and was 0.13 eV off on average (7% of the gap). That missed our marks, but beat predicting no change between like cases. Against 24 measured levels of transition metals placed likewise, HSE06 was 0.18 eV off on average (13% of the gap). That passed our check. Against 9 measured levels in insulators, which are less surely assigned, HSE06 gave a value for 7, and was 0.54 eV off on average (8% of the insulator's calculated gap), mostly too low. That missed our marks, but beat predicting no change between like cases. Against 36 measured valence offsets at insulators, HSE06 was 0.73 eV off on average (36% of their size), mostly too low. That missed our marks, but beat predicting no change between like cases. HSE06's isotropic hyperfine couplings were a median of 22% from 9 measured ones. That missed our marks, but beat predicting no change between like cases."], "members": [{"member": "5.8 Å into the Al₀.₂₅Ga₀.₇₅N from interface 1, the metal face, (0001), of Al₀.₂₅Ga₀.₇₅N under SiO₂ (at Al79, which was bonded to four N)", "note": "In HSE06's charge +4, +3 and +2 a neighbouring N has moved into the vacant site and left its own, which makes another defect. So a level between such a charge and another joins two different defects. A cell of twice the area moves HSE06's energy of charge +4 by -0.26 eV, so the values aren't converged to better than that.", "HSE06": 2.52, "HISS": 3.01, "TASK": 2.01, "r²SCAN": 2.05}, {"member": "3.1 Å into the Al₀.₂₅Ga₀.₇₅N from interface 1, the metal face, (0001), of Al₀.₂₅Ga₀.₇₅N under SiO₂ (at Al116, which was bonded to four N)", "note": "In HSE06's charge +4, +3 and +2 a neighbouring N has moved into the vacant site and left its own, which makes another defect. So a level between such a charge and another joins two different defects. In HSE06 these atoms have left their sites in the clean stack, by up to 2.4 Å: in charge −3, Al84. The energies and levels of such a charge include that rearrangement.", "HSE06": 2.49, "HISS": 2.91, "TASK": 1.98, "r²SCAN": 2.01}, {"member": "0.6 Å into the Al₀.₂₅Ga₀.₇₅N from interface 1, the metal face, (0001), of Al₀.₂₅Ga₀.₇₅N under SiO₂ (at Al144, which was bonded to three N and one O)", "note": "In HSE06's charge +4 and +3 a neighbouring N has moved into the vacant site and left its own, which makes another defect. So a level between such a charge and another joins two different defects. In HSE06 these atoms have left their sites in the clean stack, by up to 2.8 Å: in charge +2, N126. The energies and levels of such a charge include that rearrangement. In HSE06's charge +4, +3, +2 and +1 the stack has rebonded well beyond the defect, and an atom over 5 Å away has moved by over 1 Å. Its energy and levels include that rearrangement. A cell of twice the area moves HSE06's energy of charge +3 by +0.16 eV, so the values aren't converged to better than that.", "HSE06": 2.82, "HISS": 3.39, "TASK": 2.25, "r²SCAN": 2.29}], "agreement": {"margin": 0.05, "HISS against HSE06": {"on_each_member's_sign": {"agree": 3, "disagree": 0}, "on_each_pair's_order": {"agree": 2, "disagree": 0, "too_close_to_tell": 1}, "mean_difference": 0.493, "mean_absolute_difference_as_percent_of_the_mean_size": 18.9, "mean_absolute_difference_in_changes_between_members_as_percent_of_their_mean_size": 45.5}, "TASK against HSE06": {"on_each_member's_sign": {"agree": 3, "disagree": 0}, "on_each_pair's_order": {"agree": 2, "disagree": 0, "too_close_to_tell": 1}, "mean_difference": -0.53, "mean_absolute_difference_as_percent_of_the_mean_size": 20.3, "mean_absolute_difference_in_changes_between_members_as_percent_of_their_mean_size": 18.2}, "r²SCAN against HSE06": {"on_each_member's_sign": {"agree": 3, "disagree": 0}, "on_each_pair's_order": {"agree": 2, "disagree": 0, "too_close_to_tell": 1}, "mean_difference": -0.493, "mean_absolute_difference_as_percent_of_the_mean_size": 18.9, "mean_absolute_difference_in_changes_between_members_as_percent_of_their_mean_size": 18.2}}}, {"quantity": "the formation energy of charge +4, in eV, with atoms exchanged with their elements and the Fermi level at the valence edge of Al₀.₂₅Ga₀.₇₅N", "methods_and_checks": ["Plane-wave PAW DFT, with waves that fade out about a cutoff of 510 eV and end at 561, the one k-point (¼, ¼, ¼) and 0.01 eV of Gaussian smearing. The meta-GGA r²SCAN and the screened hybrid HSE06 each relaxed all the atoms, at a fixed lattice. Each cell is a periodic stack of 200 to 350 atoms or so, and a charge's images are corrected for in a model of layered dielectrics. Each charge has the lowest form that a search found near that site with the charge kept at the defect. Where a level lies outside the stack's gap, one of its charges is only metastable, and may lie several eV over a form that gives its carrier to the bands. A layer's band edges are calculated apart, in the same functional on a k-mesh, and lined up by the potential at its inner atoms. They are the bulk material's, and lack a thin layer's confinement, though a monolayer's are those of the lone sheet. A crystal's have r²SCAN's shift from spin–orbit coupling, which nothing else has, and a glass's lie in the tails of its bands. Against 10 measured levels of dangling bonds at Si and SiC under SiO₂, HSE06 was 0.58 eV off on average (28% of the gap). That failed our check, as it did no better between like cases than predicting no change. On Si its +1/0 levels were on average 0.31 eV too low (28%), and its 0/−1 levels 0.13 eV too high (12%). On SiC those of a C adatom over a second-layer C, which may not be the measured centre, were 2.01 eV too high (62%). On the hollow site, which was tried afterwards, its +1/0 level was 0.43 eV too low (13%), and its 0/−1 level 0.92 eV too high (28%). Against 46 measured levels of main-group defects in bulk crystals, placed in the middle of such stacks' channels, HSE06 gave a value for 43, and was 0.13 eV off on average (7% of the gap). That missed our marks, but beat predicting no change between like cases. Against 24 measured levels of transition metals placed likewise, HSE06 was 0.18 eV off on average (13% of the gap). That passed our check. Against 9 measured levels in insulators, which are less surely assigned, HSE06 gave a value for 7, and was 0.54 eV off on average (8% of the insulator's calculated gap), mostly too low. That missed our marks, but beat predicting no change between like cases. Against 36 measured valence offsets at insulators, HSE06 was 0.73 eV off on average (36% of their size), mostly too low. That missed our marks, but beat predicting no change between like cases. HSE06's isotropic hyperfine couplings were a median of 22% from 9 measured ones. That missed our marks, but beat predicting no change between like cases."], "members": [{"member": "5.8 Å into the Al₀.₂₅Ga₀.₇₅N from interface 1, the metal face, (0001), of Al₀.₂₅Ga₀.₇₅N under SiO₂ (at Al79, which was bonded to four N)", "note": "In HSE06's charge +4, +3 and +2 a neighbouring N has moved into the vacant site and left its own, which makes another defect. So a level between such a charge and another joins two different defects. A cell of twice the area moves HSE06's energy of charge +4 by -0.26 eV, so the values aren't converged to better than that.", "HSE06": 6.53, "HISS": 5.64, "r²SCAN": 8.95}, {"member": "3.1 Å into the Al₀.₂₅Ga₀.₇₅N from interface 1, the metal face, (0001), of Al₀.₂₅Ga₀.₇₅N under SiO₂ (at Al116, which was bonded to four N)", "note": "In HSE06's charge +4, +3 and +2 a neighbouring N has moved into the vacant site and left its own, which makes another defect. So a level between such a charge and another joins two different defects. In HSE06 these atoms have left their sites in the clean stack, by up to 2.4 Å: in charge −3, Al84. The energies and levels of such a charge include that rearrangement.", "HSE06": 6.72, "HISS": 5.83, "r²SCAN": 9.04}, {"member": "0.6 Å into the Al₀.₂₅Ga₀.₇₅N from interface 1, the metal face, (0001), of Al₀.₂₅Ga₀.₇₅N under SiO₂ (at Al144, which was bonded to three N and one O)", "note": "In HSE06's charge +4 and +3 a neighbouring N has moved into the vacant site and left its own, which makes another defect. So a level between such a charge and another joins two different defects. In HSE06 these atoms have left their sites in the clean stack, by up to 2.8 Å: in charge +2, N126. The energies and levels of such a charge include that rearrangement. In HSE06's charge +4, +3, +2 and +1 the stack has rebonded well beyond the defect, and an atom over 5 Å away has moved by over 1 Å. Its energy and levels include that rearrangement. A cell of twice the area moves HSE06's energy of charge +3 by +0.16 eV, so the values aren't converged to better than that.", "HSE06": 2.97}]}, {"quantity": "the formation energy of charge +3, in eV, with atoms exchanged with their elements and the Fermi level at the valence edge of Al₀.₂₅Ga₀.₇₅N", "methods_and_checks": ["Plane-wave PAW DFT, with waves that fade out about a cutoff of 510 eV and end at 561, the one k-point (¼, ¼, ¼) and 0.01 eV of Gaussian smearing. The meta-GGA r²SCAN and the screened hybrid HSE06 each relaxed all the atoms, at a fixed lattice. Each cell is a periodic stack of 200 to 350 atoms or so, and a charge's images are corrected for in a model of layered dielectrics. Each charge has the lowest form that a search found near that site with the charge kept at the defect. Where a level lies outside the stack's gap, one of its charges is only metastable, and may lie several eV over a form that gives its carrier to the bands. A layer's band edges are calculated apart, in the same functional on a k-mesh, and lined up by the potential at its inner atoms. They are the bulk material's, and lack a thin layer's confinement, though a monolayer's are those of the lone sheet. A crystal's have r²SCAN's shift from spin–orbit coupling, which nothing else has, and a glass's lie in the tails of its bands. Against 10 measured levels of dangling bonds at Si and SiC under SiO₂, HSE06 was 0.58 eV off on average (28% of the gap). That failed our check, as it did no better between like cases than predicting no change. On Si its +1/0 levels were on average 0.31 eV too low (28%), and its 0/−1 levels 0.13 eV too high (12%). On SiC those of a C adatom over a second-layer C, which may not be the measured centre, were 2.01 eV too high (62%). On the hollow site, which was tried afterwards, its +1/0 level was 0.43 eV too low (13%), and its 0/−1 level 0.92 eV too high (28%). Against 46 measured levels of main-group defects in bulk crystals, placed in the middle of such stacks' channels, HSE06 gave a value for 43, and was 0.13 eV off on average (7% of the gap). That missed our marks, but beat predicting no change between like cases. Against 24 measured levels of transition metals placed likewise, HSE06 was 0.18 eV off on average (13% of the gap). That passed our check. Against 9 measured levels in insulators, which are less surely assigned, HSE06 gave a value for 7, and was 0.54 eV off on average (8% of the insulator's calculated gap), mostly too low. That missed our marks, but beat predicting no change between like cases. Against 36 measured valence offsets at insulators, HSE06 was 0.73 eV off on average (36% of their size), mostly too low. That missed our marks, but beat predicting no change between like cases. HSE06's isotropic hyperfine couplings were a median of 22% from 9 measured ones. That missed our marks, but beat predicting no change between like cases."], "members": [{"member": "5.8 Å into the Al₀.₂₅Ga₀.₇₅N from interface 1, the metal face, (0001), of Al₀.₂₅Ga₀.₇₅N under SiO₂ (at Al79, which was bonded to four N)", "note": "In HSE06's charge +4, +3 and +2 a neighbouring N has moved into the vacant site and left its own, which makes another defect. So a level between such a charge and another joins two different defects. A cell of twice the area moves HSE06's energy of charge +4 by -0.26 eV, so the values aren't converged to better than that.", "HSE06": 6.52, "HISS": 6.06, "r²SCAN": 8.44}, {"member": "3.1 Å into the Al₀.₂₅Ga₀.₇₅N from interface 1, the metal face, (0001), of Al₀.₂₅Ga₀.₇₅N under SiO₂ (at Al116, which was bonded to four N)", "note": "In HSE06's charge +4, +3 and +2 a neighbouring N has moved into the vacant site and left its own, which makes another defect. So a level between such a charge and another joins two different defects. In HSE06 these atoms have left their sites in the clean stack, by up to 2.4 Å: in charge −3, Al84. The energies and levels of such a charge include that rearrangement.", "HSE06": 6.67, "HISS": 6.29, "r²SCAN": 8.37}, {"member": "0.6 Å into the Al₀.₂₅Ga₀.₇₅N from interface 1, the metal face, (0001), of Al₀.₂₅Ga₀.₇₅N under SiO₂ (at Al144, which was bonded to three N and one O)", "note": "In HSE06's charge +4 and +3 a neighbouring N has moved into the vacant site and left its own, which makes another defect. So a level between such a charge and another joins two different defects. In HSE06 these atoms have left their sites in the clean stack, by up to 2.8 Å: in charge +2, N126. The energies and levels of such a charge include that rearrangement. In HSE06's charge +4, +3, +2 and +1 the stack has rebonded well beyond the defect, and an atom over 5 Å away has moved by over 1 Å. Its energy and levels include that rearrangement. A cell of twice the area moves HSE06's energy of charge +3 by +0.16 eV, so the values aren't converged to better than that.", "HSE06": 2.92, "HISS": 2.2, "r²SCAN": 4.88}], "agreement": {"margin": 0.05, "all methods": {"on_each_member's_sign": {"agree": 3, "disagree": 0}, "on_each_pair's_order": {"agree": 2, "disagree": 1}}, "HISS against HSE06": {"on_each_member's_sign": {"agree": 3, "disagree": 0}, "on_each_pair's_order": {"agree": 3, "disagree": 0}, "mean_difference": -0.52, "mean_absolute_difference_as_percent_of_the_mean_size": 9.7, "mean_absolute_difference_in_changes_between_members_as_percent_of_their_mean_size": 9.1}, "r²SCAN against HSE06": {"on_each_member's_sign": {"agree": 3, "disagree": 0}, "on_each_pair's_order": {"agree": 2, "disagree": 1}, "mean_difference": 1.86, "mean_absolute_difference_as_percent_of_the_mean_size": 34.6, "mean_absolute_difference_in_changes_between_members_as_percent_of_their_mean_size": 6.9}}}, {"quantity": "the formation energy of charge +2, in eV, with atoms exchanged with their elements and the Fermi level at the valence edge of Al₀.₂₅Ga₀.₇₅N", "methods_and_checks": ["Plane-wave PAW DFT, with waves that fade out about a cutoff of 510 eV and end at 561, the one k-point (¼, ¼, ¼) and 0.01 eV of Gaussian smearing. The meta-GGA r²SCAN and the screened hybrid HSE06 each relaxed all the atoms, at a fixed lattice. Each cell is a periodic stack of 200 to 350 atoms or so, and a charge's images are corrected for in a model of layered dielectrics. Each charge has the lowest form that a search found near that site with the charge kept at the defect. Where a level lies outside the stack's gap, one of its charges is only metastable, and may lie several eV over a form that gives its carrier to the bands. A layer's band edges are calculated apart, in the same functional on a k-mesh, and lined up by the potential at its inner atoms. They are the bulk material's, and lack a thin layer's confinement, though a monolayer's are those of the lone sheet. A crystal's have r²SCAN's shift from spin–orbit coupling, which nothing else has, and a glass's lie in the tails of its bands. Against 10 measured levels of dangling bonds at Si and SiC under SiO₂, HSE06 was 0.58 eV off on average (28% of the gap). That failed our check, as it did no better between like cases than predicting no change. On Si its +1/0 levels were on average 0.31 eV too low (28%), and its 0/−1 levels 0.13 eV too high (12%). On SiC those of a C adatom over a second-layer C, which may not be the measured centre, were 2.01 eV too high (62%). On the hollow site, which was tried afterwards, its +1/0 level was 0.43 eV too low (13%), and its 0/−1 level 0.92 eV too high (28%). Against 46 measured levels of main-group defects in bulk crystals, placed in the middle of such stacks' channels, HSE06 gave a value for 43, and was 0.13 eV off on average (7% of the gap). That missed our marks, but beat predicting no change between like cases. Against 24 measured levels of transition metals placed likewise, HSE06 was 0.18 eV off on average (13% of the gap). That passed our check. Against 9 measured levels in insulators, which are less surely assigned, HSE06 gave a value for 7, and was 0.54 eV off on average (8% of the insulator's calculated gap), mostly too low. That missed our marks, but beat predicting no change between like cases. Against 36 measured valence offsets at insulators, HSE06 was 0.73 eV off on average (36% of their size), mostly too low. That missed our marks, but beat predicting no change between like cases. HSE06's isotropic hyperfine couplings were a median of 22% from 9 measured ones. That missed our marks, but beat predicting no change between like cases."], "members": [{"member": "5.8 Å into the Al₀.₂₅Ga₀.₇₅N from interface 1, the metal face, (0001), of Al₀.₂₅Ga₀.₇₅N under SiO₂ (at Al79, which was bonded to four N)", "note": "In HSE06's charge +4, +3 and +2 a neighbouring N has moved into the vacant site and left its own, which makes another defect. So a level between such a charge and another joins two different defects. A cell of twice the area moves HSE06's energy of charge +4 by -0.26 eV, so the values aren't converged to better than that.", "HSE06": 7.56, "HISS": 7.43, "r²SCAN": 8.88}, {"member": "3.1 Å into the Al₀.₂₅Ga₀.₇₅N from interface 1, the metal face, (0001), of Al₀.₂₅Ga₀.₇₅N under SiO₂ (at Al116, which was bonded to four N)", "note": "In HSE06's charge +4, +3 and +2 a neighbouring N has moved into the vacant site and left its own, which makes another defect. So a level between such a charge and another joins two different defects. In HSE06 these atoms have left their sites in the clean stack, by up to 2.4 Å: in charge −3, Al84. The energies and levels of such a charge include that rearrangement.", "HSE06": 7.71, "HISS": 7.68, "r²SCAN": 8.8}, {"member": "0.6 Å into the Al₀.₂₅Ga₀.₇₅N from interface 1, the metal face, (0001), of Al₀.₂₅Ga₀.₇₅N under SiO₂ (at Al144, which was bonded to three N and one O)", "note": "In HSE06's charge +4 and +3 a neighbouring N has moved into the vacant site and left its own, which makes another defect. So a level between such a charge and another joins two different defects. In HSE06 these atoms have left their sites in the clean stack, by up to 2.8 Å: in charge +2, N126. The energies and levels of such a charge include that rearrangement. In HSE06's charge +4, +3, +2 and +1 the stack has rebonded well beyond the defect, and an atom over 5 Å away has moved by over 1 Å. Its energy and levels include that rearrangement. A cell of twice the area moves HSE06's energy of charge +3 by +0.16 eV, so the values aren't converged to better than that.", "HSE06": 4.08, "HISS": 3.71, "r²SCAN": 5.39}], "agreement": {"margin": 0.05, "all methods": {"on_each_member's_sign": {"agree": 3, "disagree": 0}, "on_each_pair's_order": {"agree": 2, "disagree": 1}}, "HISS against HSE06": {"on_each_member's_sign": {"agree": 3, "disagree": 0}, "on_each_pair's_order": {"agree": 3, "disagree": 0}, "mean_difference": -0.177, "mean_absolute_difference_as_percent_of_the_mean_size": 2.7, "mean_absolute_difference_in_changes_between_members_as_percent_of_their_mean_size": 9.4}, "r²SCAN against HSE06": {"on_each_member's_sign": {"agree": 3, "disagree": 0}, "on_each_pair's_order": {"agree": 2, "disagree": 1}, "mean_difference": 1.24, "mean_absolute_difference_as_percent_of_the_mean_size": 19.2, "mean_absolute_difference_in_changes_between_members_as_percent_of_their_mean_size": 6.3}}}, {"quantity": "the formation energy of charge +1, in eV, with atoms exchanged with their elements and the Fermi level at the valence edge of Al₀.₂₅Ga₀.₇₅N", "methods_and_checks": ["Plane-wave PAW DFT, with waves that fade out about a cutoff of 510 eV and end at 561, the one k-point (¼, ¼, ¼) and 0.01 eV of Gaussian smearing. The meta-GGA r²SCAN and the screened hybrid HSE06 each relaxed all the atoms, at a fixed lattice. Each cell is a periodic stack of 200 to 350 atoms or so, and a charge's images are corrected for in a model of layered dielectrics. Each charge has the lowest form that a search found near that site with the charge kept at the defect. Where a level lies outside the stack's gap, one of its charges is only metastable, and may lie several eV over a form that gives its carrier to the bands. A layer's band edges are calculated apart, in the same functional on a k-mesh, and lined up by the potential at its inner atoms. They are the bulk material's, and lack a thin layer's confinement, though a monolayer's are those of the lone sheet. A crystal's have r²SCAN's shift from spin–orbit coupling, which nothing else has, and a glass's lie in the tails of its bands. Against 10 measured levels of dangling bonds at Si and SiC under SiO₂, HSE06 was 0.58 eV off on average (28% of the gap). That failed our check, as it did no better between like cases than predicting no change. On Si its +1/0 levels were on average 0.31 eV too low (28%), and its 0/−1 levels 0.13 eV too high (12%). On SiC those of a C adatom over a second-layer C, which may not be the measured centre, were 2.01 eV too high (62%). On the hollow site, which was tried afterwards, its +1/0 level was 0.43 eV too low (13%), and its 0/−1 level 0.92 eV too high (28%). Against 46 measured levels of main-group defects in bulk crystals, placed in the middle of such stacks' channels, HSE06 gave a value for 43, and was 0.13 eV off on average (7% of the gap). That missed our marks, but beat predicting no change between like cases. Against 24 measured levels of transition metals placed likewise, HSE06 was 0.18 eV off on average (13% of the gap). That passed our check. Against 9 measured levels in insulators, which are less surely assigned, HSE06 gave a value for 7, and was 0.54 eV off on average (8% of the insulator's calculated gap), mostly too low. That missed our marks, but beat predicting no change between like cases. Against 36 measured valence offsets at insulators, HSE06 was 0.73 eV off on average (36% of their size), mostly too low. That missed our marks, but beat predicting no change between like cases. HSE06's isotropic hyperfine couplings were a median of 22% from 9 measured ones. That missed our marks, but beat predicting no change between like cases."], "members": [{"member": "5.8 Å into the Al₀.₂₅Ga₀.₇₅N from interface 1, the metal face, (0001), of Al₀.₂₅Ga₀.₇₅N under SiO₂ (at Al79, which was bonded to four N)", "note": "In HSE06's charge +4, +3 and +2 a neighbouring N has moved into the vacant site and left its own, which makes another defect. So a level between such a charge and another joins two different defects. A cell of twice the area moves HSE06's energy of charge +4 by -0.26 eV, so the values aren't converged to better than that.", "HSE06": 8.84, "HISS": 8.54, "r²SCAN": 9.15}, {"member": "3.1 Å into the Al₀.₂₅Ga₀.₇₅N from interface 1, the metal face, (0001), of Al₀.₂₅Ga₀.₇₅N under SiO₂ (at Al116, which was bonded to four N)", "note": "In HSE06's charge +4, +3 and +2 a neighbouring N has moved into the vacant site and left its own, which makes another defect. So a level between such a charge and another joins two different defects. In HSE06 these atoms have left their sites in the clean stack, by up to 2.4 Å: in charge −3, Al84. The energies and levels of such a charge include that rearrangement.", "HSE06": 8.27, "HISS": 7.89, "r²SCAN": 8.63}, {"member": "0.6 Å into the Al₀.₂₅Ga₀.₇₅N from interface 1, the metal face, (0001), of Al₀.₂₅Ga₀.₇₅N under SiO₂ (at Al144, which was bonded to three N and one O)", "note": "In HSE06's charge +4 and +3 a neighbouring N has moved into the vacant site and left its own, which makes another defect. So a level between such a charge and another joins two different defects. In HSE06 these atoms have left their sites in the clean stack, by up to 2.8 Å: in charge +2, N126. The energies and levels of such a charge include that rearrangement. In HSE06's charge +4, +3, +2 and +1 the stack has rebonded well beyond the defect, and an atom over 5 Å away has moved by over 1 Å. Its energy and levels include that rearrangement. A cell of twice the area moves HSE06's energy of charge +3 by +0.16 eV, so the values aren't converged to better than that.", "HSE06": 5.76, "HISS": 5.84, "r²SCAN": 6.53}], "agreement": {"margin": 0.05, "all methods": {"on_each_member's_sign": {"agree": 3, "disagree": 0}, "on_each_pair's_order": {"agree": 3, "disagree": 0}}, "HISS against HSE06": {"on_each_member's_sign": {"agree": 3, "disagree": 0}, "on_each_pair's_order": {"agree": 3, "disagree": 0}, "mean_difference": -0.2, "mean_absolute_difference_as_percent_of_the_mean_size": 3.3, "mean_absolute_difference_in_changes_between_members_as_percent_of_their_mean_size": 14.9}, "r²SCAN against HSE06": {"on_each_member's_sign": {"agree": 3, "disagree": 0}, "on_each_pair's_order": {"agree": 3, "disagree": 0}, "mean_difference": 0.48, "mean_absolute_difference_as_percent_of_the_mean_size": 6.3, "mean_absolute_difference_in_changes_between_members_as_percent_of_their_mean_size": 14.9}}}, {"quantity": "the formation energy of charge 0, in eV, with atoms exchanged with their elements", "methods_and_checks": ["Plane-wave PAW DFT, with waves that fade out about a cutoff of 510 eV and end at 561, the one k-point (¼, ¼, ¼) and 0.01 eV of Gaussian smearing. The meta-GGA r²SCAN and the screened hybrid HSE06 each relaxed all the atoms, at a fixed lattice. Each cell is a periodic stack of 200 to 350 atoms or so, and a charge's images are corrected for in a model of layered dielectrics. Each charge has the lowest form that a search found near that site with the charge kept at the defect. Where a level lies outside the stack's gap, one of its charges is only metastable, and may lie several eV over a form that gives its carrier to the bands. A layer's band edges are calculated apart, in the same functional on a k-mesh, and lined up by the potential at its inner atoms. They are the bulk material's, and lack a thin layer's confinement, though a monolayer's are those of the lone sheet. A crystal's have r²SCAN's shift from spin–orbit coupling, which nothing else has, and a glass's lie in the tails of its bands. Against 10 measured levels of dangling bonds at Si and SiC under SiO₂, HSE06 was 0.58 eV off on average (28% of the gap). That failed our check, as it did no better between like cases than predicting no change. On Si its +1/0 levels were on average 0.31 eV too low (28%), and its 0/−1 levels 0.13 eV too high (12%). On SiC those of a C adatom over a second-layer C, which may not be the measured centre, were 2.01 eV too high (62%). On the hollow site, which was tried afterwards, its +1/0 level was 0.43 eV too low (13%), and its 0/−1 level 0.92 eV too high (28%). Against 46 measured levels of main-group defects in bulk crystals, placed in the middle of such stacks' channels, HSE06 gave a value for 43, and was 0.13 eV off on average (7% of the gap). That missed our marks, but beat predicting no change between like cases. Against 24 measured levels of transition metals placed likewise, HSE06 was 0.18 eV off on average (13% of the gap). That passed our check. Against 9 measured levels in insulators, which are less surely assigned, HSE06 gave a value for 7, and was 0.54 eV off on average (8% of the insulator's calculated gap), mostly too low. That missed our marks, but beat predicting no change between like cases. Against 36 measured valence offsets at insulators, HSE06 was 0.73 eV off on average (36% of their size), mostly too low. That missed our marks, but beat predicting no change between like cases. HSE06's isotropic hyperfine couplings were a median of 22% from 9 measured ones. That missed our marks, but beat predicting no change between like cases."], "members": [{"member": "5.8 Å into the Al₀.₂₅Ga₀.₇₅N from interface 1, the metal face, (0001), of Al₀.₂₅Ga₀.₇₅N under SiO₂ (at Al79, which was bonded to four N)", "note": "In HSE06's charge +4, +3 and +2 a neighbouring N has moved into the vacant site and left its own, which makes another defect. So a level between such a charge and another joins two different defects. A cell of twice the area moves HSE06's energy of charge +4 by -0.26 eV, so the values aren't converged to better than that.", "HSE06": 9.7, "HISS": 9.94, "r²SCAN": 9.36}, {"member": "3.1 Å into the Al₀.₂₅Ga₀.₇₅N from interface 1, the metal face, (0001), of Al₀.₂₅Ga₀.₇₅N under SiO₂ (at Al116, which was bonded to four N)", "note": "In HSE06's charge +4, +3 and +2 a neighbouring N has moved into the vacant site and left its own, which makes another defect. So a level between such a charge and another joins two different defects. In HSE06 these atoms have left their sites in the clean stack, by up to 2.4 Å: in charge −3, Al84. The energies and levels of such a charge include that rearrangement.", "HSE06": 9.03, "HISS": 9.14, "r²SCAN": 8.79}, {"member": "0.6 Å into the Al₀.₂₅Ga₀.₇₅N from interface 1, the metal face, (0001), of Al₀.₂₅Ga₀.₇₅N under SiO₂ (at Al144, which was bonded to three N and one O)", "note": "In HSE06's charge +4 and +3 a neighbouring N has moved into the vacant site and left its own, which makes another defect. So a level between such a charge and another joins two different defects. In HSE06 these atoms have left their sites in the clean stack, by up to 2.8 Å: in charge +2, N126. The energies and levels of such a charge include that rearrangement. In HSE06's charge +4, +3, +2 and +1 the stack has rebonded well beyond the defect, and an atom over 5 Å away has moved by over 1 Å. Its energy and levels include that rearrangement. A cell of twice the area moves HSE06's energy of charge +3 by +0.16 eV, so the values aren't converged to better than that.", "HSE06": 7.84, "HISS": 7.84, "r²SCAN": 7.72}], "agreement": {"margin": 0.05, "all methods": {"on_each_member's_sign": {"agree": 3, "disagree": 0}, "on_each_pair's_order": {"agree": 3, "disagree": 0}}, "HISS against HSE06": {"on_each_member's_sign": {"agree": 3, "disagree": 0}, "on_each_pair's_order": {"agree": 3, "disagree": 0}, "mean_difference": 0.117, "mean_absolute_difference_as_percent_of_the_mean_size": 1.3, "mean_absolute_difference_in_changes_between_members_as_percent_of_their_mean_size": 12.9}, "r²SCAN against HSE06": {"on_each_member's_sign": {"agree": 3, "disagree": 0}, "on_each_pair's_order": {"agree": 3, "disagree": 0}, "mean_difference": -0.233, "mean_absolute_difference_as_percent_of_the_mean_size": 2.6, "mean_absolute_difference_in_changes_between_members_as_percent_of_their_mean_size": 11.8}}}, {"quantity": "the formation energy of charge −1, in eV, with atoms exchanged with their elements and the Fermi level at the valence edge of Al₀.₂₅Ga₀.₇₅N", "methods_and_checks": ["Plane-wave PAW DFT, with waves that fade out about a cutoff of 510 eV and end at 561, the one k-point (¼, ¼, ¼) and 0.01 eV of Gaussian smearing. The meta-GGA r²SCAN and the screened hybrid HSE06 each relaxed all the atoms, at a fixed lattice. Each cell is a periodic stack of 200 to 350 atoms or so, and a charge's images are corrected for in a model of layered dielectrics. Each charge has the lowest form that a search found near that site with the charge kept at the defect. Where a level lies outside the stack's gap, one of its charges is only metastable, and may lie several eV over a form that gives its carrier to the bands. A layer's band edges are calculated apart, in the same functional on a k-mesh, and lined up by the potential at its inner atoms. They are the bulk material's, and lack a thin layer's confinement, though a monolayer's are those of the lone sheet. A crystal's have r²SCAN's shift from spin–orbit coupling, which nothing else has, and a glass's lie in the tails of its bands. Against 10 measured levels of dangling bonds at Si and SiC under SiO₂, HSE06 was 0.58 eV off on average (28% of the gap). That failed our check, as it did no better between like cases than predicting no change. On Si its +1/0 levels were on average 0.31 eV too low (28%), and its 0/−1 levels 0.13 eV too high (12%). On SiC those of a C adatom over a second-layer C, which may not be the measured centre, were 2.01 eV too high (62%). On the hollow site, which was tried afterwards, its +1/0 level was 0.43 eV too low (13%), and its 0/−1 level 0.92 eV too high (28%). Against 46 measured levels of main-group defects in bulk crystals, placed in the middle of such stacks' channels, HSE06 gave a value for 43, and was 0.13 eV off on average (7% of the gap). That missed our marks, but beat predicting no change between like cases. Against 24 measured levels of transition metals placed likewise, HSE06 was 0.18 eV off on average (13% of the gap). That passed our check. Against 9 measured levels in insulators, which are less surely assigned, HSE06 gave a value for 7, and was 0.54 eV off on average (8% of the insulator's calculated gap), mostly too low. That missed our marks, but beat predicting no change between like cases. Against 36 measured valence offsets at insulators, HSE06 was 0.73 eV off on average (36% of their size), mostly too low. That missed our marks, but beat predicting no change between like cases. HSE06's isotropic hyperfine couplings were a median of 22% from 9 measured ones. That missed our marks, but beat predicting no change between like cases."], "members": [{"member": "5.8 Å into the Al₀.₂₅Ga₀.₇₅N from interface 1, the metal face, (0001), of Al₀.₂₅Ga₀.₇₅N under SiO₂ (at Al79, which was bonded to four N)", "note": "In HSE06's charge +4, +3 and +2 a neighbouring N has moved into the vacant site and left its own, which makes another defect. So a level between such a charge and another joins two different defects. A cell of twice the area moves HSE06's energy of charge +4 by -0.26 eV, so the values aren't converged to better than that.", "HSE06": 11.28, "HISS": 11.9, "r²SCAN": 10.48}, {"member": "3.1 Å into the Al₀.₂₅Ga₀.₇₅N from interface 1, the metal face, (0001), of Al₀.₂₅Ga₀.₇₅N under SiO₂ (at Al116, which was bonded to four N)", "note": "In HSE06's charge +4, +3 and +2 a neighbouring N has moved into the vacant site and left its own, which makes another defect. So a level between such a charge and another joins two different defects. In HSE06 these atoms have left their sites in the clean stack, by up to 2.4 Å: in charge −3, Al84. The energies and levels of such a charge include that rearrangement.", "HSE06": 10.4, "HISS": 10.94, "r²SCAN": 9.68}, {"member": "0.6 Å into the Al₀.₂₅Ga₀.₇₅N from interface 1, the metal face, (0001), of Al₀.₂₅Ga₀.₇₅N under SiO₂ (at Al144, which was bonded to three N and one O)", "note": "In HSE06's charge +4 and +3 a neighbouring N has moved into the vacant site and left its own, which makes another defect. So a level between such a charge and another joins two different defects. In HSE06 these atoms have left their sites in the clean stack, by up to 2.8 Å: in charge +2, N126. The energies and levels of such a charge include that rearrangement. In HSE06's charge +4, +3, +2 and +1 the stack has rebonded well beyond the defect, and an atom over 5 Å away has moved by over 1 Å. Its energy and levels include that rearrangement. A cell of twice the area moves HSE06's energy of charge +3 by +0.16 eV, so the values aren't converged to better than that.", "HSE06": 9.12, "HISS": 9.67, "r²SCAN": 8.42}], "agreement": {"margin": 0.05, "all methods": {"on_each_member's_sign": {"agree": 3, "disagree": 0}, "on_each_pair's_order": {"agree": 3, "disagree": 0}}, "HISS against HSE06": {"on_each_member's_sign": {"agree": 3, "disagree": 0}, "on_each_pair's_order": {"agree": 3, "disagree": 0}, "mean_difference": 0.57, "mean_absolute_difference_as_percent_of_the_mean_size": 5.6, "mean_absolute_difference_in_changes_between_members_as_percent_of_their_mean_size": 3.7}, "r²SCAN against HSE06": {"on_each_member's_sign": {"agree": 3, "disagree": 0}, "on_each_pair's_order": {"agree": 3, "disagree": 0}, "mean_difference": -0.74, "mean_absolute_difference_as_percent_of_the_mean_size": 7.2, "mean_absolute_difference_in_changes_between_members_as_percent_of_their_mean_size": 4.6}}}, {"quantity": "the formation energy of charge −2, in eV, with atoms exchanged with their elements and the Fermi level at the valence edge of Al₀.₂₅Ga₀.₇₅N", "methods_and_checks": ["Plane-wave PAW DFT, with waves that fade out about a cutoff of 510 eV and end at 561, the one k-point (¼, ¼, ¼) and 0.01 eV of Gaussian smearing. The meta-GGA r²SCAN and the screened hybrid HSE06 each relaxed all the atoms, at a fixed lattice. Each cell is a periodic stack of 200 to 350 atoms or so, and a charge's images are corrected for in a model of layered dielectrics. Each charge has the lowest form that a search found near that site with the charge kept at the defect. Where a level lies outside the stack's gap, one of its charges is only metastable, and may lie several eV over a form that gives its carrier to the bands. A layer's band edges are calculated apart, in the same functional on a k-mesh, and lined up by the potential at its inner atoms. They are the bulk material's, and lack a thin layer's confinement, though a monolayer's are those of the lone sheet. A crystal's have r²SCAN's shift from spin–orbit coupling, which nothing else has, and a glass's lie in the tails of its bands. Against 10 measured levels of dangling bonds at Si and SiC under SiO₂, HSE06 was 0.58 eV off on average (28% of the gap). That failed our check, as it did no better between like cases than predicting no change. On Si its +1/0 levels were on average 0.31 eV too low (28%), and its 0/−1 levels 0.13 eV too high (12%). On SiC those of a C adatom over a second-layer C, which may not be the measured centre, were 2.01 eV too high (62%). On the hollow site, which was tried afterwards, its +1/0 level was 0.43 eV too low (13%), and its 0/−1 level 0.92 eV too high (28%). Against 46 measured levels of main-group defects in bulk crystals, placed in the middle of such stacks' channels, HSE06 gave a value for 43, and was 0.13 eV off on average (7% of the gap). That missed our marks, but beat predicting no change between like cases. Against 24 measured levels of transition metals placed likewise, HSE06 was 0.18 eV off on average (13% of the gap). That passed our check. Against 9 measured levels in insulators, which are less surely assigned, HSE06 gave a value for 7, and was 0.54 eV off on average (8% of the insulator's calculated gap), mostly too low. That missed our marks, but beat predicting no change between like cases. Against 36 measured valence offsets at insulators, HSE06 was 0.73 eV off on average (36% of their size), mostly too low. That missed our marks, but beat predicting no change between like cases. HSE06's isotropic hyperfine couplings were a median of 22% from 9 measured ones. That missed our marks, but beat predicting no change between like cases."], "members": [{"member": "5.8 Å into the Al₀.₂₅Ga₀.₇₅N from interface 1, the metal face, (0001), of Al₀.₂₅Ga₀.₇₅N under SiO₂ (at Al79, which was bonded to four N)", "note": "In HSE06's charge +4, +3 and +2 a neighbouring N has moved into the vacant site and left its own, which makes another defect. So a level between such a charge and another joins two different defects. A cell of twice the area moves HSE06's energy of charge +4 by -0.26 eV, so the values aren't converged to better than that.", "HSE06": 13.37, "HISS": 14.43, "r²SCAN": 12.11}, {"member": "3.1 Å into the Al₀.₂₅Ga₀.₇₅N from interface 1, the metal face, (0001), of Al₀.₂₅Ga₀.₇₅N under SiO₂ (at Al116, which was bonded to four N)", "note": "In HSE06's charge +4, +3 and +2 a neighbouring N has moved into the vacant site and left its own, which makes another defect. So a level between such a charge and another joins two different defects. In HSE06 these atoms have left their sites in the clean stack, by up to 2.4 Å: in charge −3, Al84. The energies and levels of such a charge include that rearrangement.", "HSE06": 12.42, "HISS": 13.49, "r²SCAN": 11.2}, {"member": "0.6 Å into the Al₀.₂₅Ga₀.₇₅N from interface 1, the metal face, (0001), of Al₀.₂₅Ga₀.₇₅N under SiO₂ (at Al144, which was bonded to three N and one O)", "note": "In HSE06's charge +4 and +3 a neighbouring N has moved into the vacant site and left its own, which makes another defect. So a level between such a charge and another joins two different defects. In HSE06 these atoms have left their sites in the clean stack, by up to 2.8 Å: in charge +2, N126. The energies and levels of such a charge include that rearrangement. In HSE06's charge +4, +3, +2 and +1 the stack has rebonded well beyond the defect, and an atom over 5 Å away has moved by over 1 Å. Its energy and levels include that rearrangement. A cell of twice the area moves HSE06's energy of charge +3 by +0.16 eV, so the values aren't converged to better than that.", "HSE06": 11.14, "HISS": 12.23, "r²SCAN": 9.94}], "agreement": {"margin": 0.05, "all methods": {"on_each_member's_sign": {"agree": 3, "disagree": 0}, "on_each_pair's_order": {"agree": 3, "disagree": 0}}, "HISS against HSE06": {"on_each_member's_sign": {"agree": 3, "disagree": 0}, "on_each_pair's_order": {"agree": 3, "disagree": 0}, "mean_difference": 1.07, "mean_absolute_difference_as_percent_of_the_mean_size": 8.7, "mean_absolute_difference_in_changes_between_members_as_percent_of_their_mean_size": 1.3}, "r²SCAN against HSE06": {"on_each_member's_sign": {"agree": 3, "disagree": 0}, "on_each_pair's_order": {"agree": 3, "disagree": 0}, "mean_difference": -1.23, "mean_absolute_difference_as_percent_of_the_mean_size": 10.0, "mean_absolute_difference_in_changes_between_members_as_percent_of_their_mean_size": 2.7}}}, {"quantity": "the formation energy of charge −3, in eV, with atoms exchanged with their elements and the Fermi level at the valence edge of Al₀.₂₅Ga₀.₇₅N", "methods_and_checks": ["Plane-wave PAW DFT, with waves that fade out about a cutoff of 510 eV and end at 561, the one k-point (¼, ¼, ¼) and 0.01 eV of Gaussian smearing. The meta-GGA r²SCAN and the screened hybrid HSE06 each relaxed all the atoms, at a fixed lattice. Each cell is a periodic stack of 200 to 350 atoms or so, and a charge's images are corrected for in a model of layered dielectrics. Each charge has the lowest form that a search found near that site with the charge kept at the defect. Where a level lies outside the stack's gap, one of its charges is only metastable, and may lie several eV over a form that gives its carrier to the bands. A layer's band edges are calculated apart, in the same functional on a k-mesh, and lined up by the potential at its inner atoms. They are the bulk material's, and lack a thin layer's confinement, though a monolayer's are those of the lone sheet. A crystal's have r²SCAN's shift from spin–orbit coupling, which nothing else has, and a glass's lie in the tails of its bands. Against 10 measured levels of dangling bonds at Si and SiC under SiO₂, HSE06 was 0.58 eV off on average (28% of the gap). That failed our check, as it did no better between like cases than predicting no change. On Si its +1/0 levels were on average 0.31 eV too low (28%), and its 0/−1 levels 0.13 eV too high (12%). On SiC those of a C adatom over a second-layer C, which may not be the measured centre, were 2.01 eV too high (62%). On the hollow site, which was tried afterwards, its +1/0 level was 0.43 eV too low (13%), and its 0/−1 level 0.92 eV too high (28%). Against 46 measured levels of main-group defects in bulk crystals, placed in the middle of such stacks' channels, HSE06 gave a value for 43, and was 0.13 eV off on average (7% of the gap). That missed our marks, but beat predicting no change between like cases. Against 24 measured levels of transition metals placed likewise, HSE06 was 0.18 eV off on average (13% of the gap). That passed our check. Against 9 measured levels in insulators, which are less surely assigned, HSE06 gave a value for 7, and was 0.54 eV off on average (8% of the insulator's calculated gap), mostly too low. That missed our marks, but beat predicting no change between like cases. Against 36 measured valence offsets at insulators, HSE06 was 0.73 eV off on average (36% of their size), mostly too low. That missed our marks, but beat predicting no change between like cases. HSE06's isotropic hyperfine couplings were a median of 22% from 9 measured ones. That missed our marks, but beat predicting no change between like cases."], "members": [{"member": "5.8 Å into the Al₀.₂₅Ga₀.₇₅N from interface 1, the metal face, (0001), of Al₀.₂₅Ga₀.₇₅N under SiO₂ (at Al79, which was bonded to four N)", "note": "In HSE06's charge +4, +3 and +2 a neighbouring N has moved into the vacant site and left its own, which makes another defect. So a level between such a charge and another joins two different defects. A cell of twice the area moves HSE06's energy of charge +4 by -0.26 eV, so the values aren't converged to better than that.", "HSE06": 15.9, "HISS": 17.44, "r²SCAN": 14.16}, {"member": "3.1 Å into the Al₀.₂₅Ga₀.₇₅N from interface 1, the metal face, (0001), of Al₀.₂₅Ga₀.₇₅N under SiO₂ (at Al116, which was bonded to four N)", "note": "In HSE06's charge +4, +3 and +2 a neighbouring N has moved into the vacant site and left its own, which makes another defect. So a level between such a charge and another joins two different defects. In HSE06 these atoms have left their sites in the clean stack, by up to 2.4 Å: in charge −3, Al84. The energies and levels of such a charge include that rearrangement.", "HSE06": 14.92, "HISS": 16.4, "r²SCAN": 13.21}, {"member": "0.6 Å into the Al₀.₂₅Ga₀.₇₅N from interface 1, the metal face, (0001), of Al₀.₂₅Ga₀.₇₅N under SiO₂ (at Al144, which was bonded to three N and one O)", "note": "In HSE06's charge +4 and +3 a neighbouring N has moved into the vacant site and left its own, which makes another defect. So a level between such a charge and another joins two different defects. In HSE06 these atoms have left their sites in the clean stack, by up to 2.8 Å: in charge +2, N126. The energies and levels of such a charge include that rearrangement. In HSE06's charge +4, +3, +2 and +1 the stack has rebonded well beyond the defect, and an atom over 5 Å away has moved by over 1 Å. Its energy and levels include that rearrangement. A cell of twice the area moves HSE06's energy of charge +3 by +0.16 eV, so the values aren't converged to better than that.", "HSE06": 13.96, "HISS": 15.62, "r²SCAN": 12.24}], "agreement": {"margin": 0.05, "all methods": {"on_each_member's_sign": {"agree": 3, "disagree": 0}, "on_each_pair's_order": {"agree": 3, "disagree": 0}}, "HISS against HSE06": {"on_each_member's_sign": {"agree": 3, "disagree": 0}, "on_each_pair's_order": {"agree": 3, "disagree": 0}, "mean_difference": 1.56, "mean_absolute_difference_as_percent_of_the_mean_size": 10.5, "mean_absolute_difference_in_changes_between_members_as_percent_of_their_mean_size": 9.3}, "r²SCAN against HSE06": {"on_each_member's_sign": {"agree": 3, "disagree": 0}, "on_each_pair's_order": {"agree": 3, "disagree": 0}, "mean_difference": -1.72, "mean_absolute_difference_as_percent_of_the_mean_size": 11.5, "mean_absolute_difference_in_changes_between_members_as_percent_of_their_mean_size": 1.5}}}]}